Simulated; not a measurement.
{"formula": "La6IrPt5", "space_group": "C2/m", "property": "orbital make-up of the electronic states", "method": {"name": "r²SCAN, with Löwdin's projections of the states", "program": "our DFT code", "known_error": "In our tests on 61 crystals, our DFT code and VASP agreed within 0.05 eV on a centre and 1 point on a share nine times in ten, but another choice of orbitals often changes a share by 10 to 60% of itself, and typically moves a centre by 0.1 eV, or by 0.3 for an early metal's d and 0.7 for a metal's p."}, "notes": ["Our DFT code projects the states on free atoms' orbitals, made orthogonal by Löwdin's method, and our own script averages over energy, so counts and shares are approximate.", "A shell's centre is the mean energy of the middle 80% of its filled states, over all its element's atoms, and its marks are the means around their 10% and 90% points. Its count includes its share of the bonds, so a formally empty shell has one too.", "Energies are from the Fermi level, and states are counted down to −12 eV, or −17 for La 5d. A shell may have gaps between its marks, so its centre is a mean and needn't be a level. Weight in a distant band can pull a mark far out, and the centre too.", "Densities of states are of both spins, and are converged to about 5%, except beside narrow peaks and in dips. Those at the Fermi level are averaged over about 0.1 eV, so beside a steep edge they take in its tail.", "The rest of the states lies in shells that aren't named, such as most elements' outer s, or in no orbital, as between the atoms. Most metals' empty p shells aren't projected on, so their neighbours' counts and shares take in part of that weight.", "The d shell of La is wide enough to take in part of the neighbours' states, so its weight in the filled states and at the Fermi level can be too high.", "The f shell of La is empty in the free atom, so its count is mixed in from other states, and its weight in the filled states and at the Fermi level depends much on the projection.", "These states are calculated without spin–orbit coupling, which would split Ir 5d and Pt 5d."], "values": {"filled_shells": {"La 5d": {"electrons_per_atom": 2.0, "centre_eV": -2.85, "lower_mark_eV": -4.1, "upper_mark_eV": -0.3}, "La 4f": {"electrons_per_atom": 0.2, "centre_eV": -2.41, "lower_mark_eV": -3.5, "upper_mark_eV": -0.4}, "Ir 5d": {"electrons_per_atom": 8.1, "centre_eV": -2.26, "lower_mark_eV": -3.2, "upper_mark_eV": -1.9}, "Pt 5d": {"electrons_per_atom": 9.0, "centre_eV": -3.29, "lower_mark_eV": -3.9, "upper_mark_eV": -2.7}}, "states_at_the_fermi_level_per_eV_per_atom": 0.47, "mean_states_per_eV_per_atom_in_ranges_from_the_fermi_level": {"−1.5 to 0 eV": 0.28, "−0.3 to 0 eV": 0.53, "0 to 0.3 eV": 0.49, "0 to 1.5 eV": 0.88}, "shares_at_the_fermi_level_percent": {"La 5d": 57, "La 4f": 7, "Pt 5d": 5, "Ir 5d": 2, "the rest": 30}, "states_at_the_fermi_level_per_eV_per_atom_of_its_element": {"La 5d": 0.54, "La 4f": 0.067, "Ir 5d": 0.097, "Pt 5d": 0.054}}, "structure": {"cell": {"a": 7.337, "b": 12.681, "c": 7.331, "beta": 109.49}, "sites": [["La", "4i", 0.2425, 0, 0.7526], ["La", "8j", 0.2438, 0.1625, 0.2445], ["Ir", "2a", 0, 0, 0], ["Pt", "2d", 0, 0.5, 0.5], ["Pt", "4g", 0, 0.3339, 0], ["Pt", "4h", 0, 0.1702, 0.5]], "relaxed_in": "r²SCAN", "starting_structure": "a calculated one from the Alexandria database"}, "ground_state": {"method": "r²SCAN", "program": "our DFT code", "energy_above_hull_meV_per_atom": 38, "magnetic_order": "none"}, "notes_on_the_results": {"notes": ["Within 1.5 eV of the Fermi level the density of states, per eV and atom and averaged over about 0.1 eV, is highest (2.01) at +1.45 eV. Within 1.5 eV of the Fermi level it is lowest (0.023) at the lower end of that range."]}, "run_times": {"this_property": ["Our DFT code, r²SCAN single point with density of states (12 atoms, 180 k-points, 1,210-point k-mesh for the density of states): 89 s on 16 vCPUs (Intel Xeon)."]}}